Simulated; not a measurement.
{"formula": "AgGaTe2", "space_group": "P-4m2", "property": "surface energy and work function", "of": {"face": "(0 0 1)", "termination": "half a plane of Ag, with Te at 1.71 Å beneath it as cut"}, "method": {"name": "r²SCAN+rVV10 on a slab", "program": "dft", "known_error": "In our r²SCAN tests, work functions were 0.2 eV too low on average and up to 0.7 (37 faces of 16 crystals), and five elements' mean surface energies within 21% of measurement; compounds' are untested."}, "notes": ["The surface stress is rough: in our test on one face of a metal, it went from 0.8 to 1.9 N/m with the mesh and the thickness.", "The cut leaves half of one plane on each side, and a face that ends in a whole plane can have very different values.", "The cut breaks 10.8 Ag–Te (2.75 Å) bonds per nm², for the two new faces together.", "The slab is bare and stoichiometric. A learned potential (PET-OMat) chose its cut and starting positions, from which r²SCAN+rVV10 relaxed it. A reconstruction may have been missed, and no other thickness was tried.", "The values leave out spin–orbit coupling.", "The remaining notes are on the crystal's structure and ground state.", "r²SCAN+rVV10 puts Cu's and Ag's filled d levels too high, so such a compound's gap is typically 0.6 to 1.1 eV too narrow, and can close."], "caution": "Some of these results are doubtful; see the notes after them.", "structure": {"cell": {"a": 4.306, "c": 6.51}, "sites": [["Ag", "1a", 0, 0, 0], ["Ga", "1c", 0.5, 0.5, 0.5], ["Te", "2g", 0, 0.5, 0.262]], "relaxed_in": "r²SCAN+rVV10", "starting_structure": "a calculated one from the Materials Project", "slab": {"atoms": 16, "thickness_A": 13.0, "surface_cell": {"a": 6.09, "b": 6.09, "gamma": 90.0}}}, "values": {"surface_energy_J_per_m2": 0.39, "work_function_eV": null, "tensile_surface_stress_averaged_over_directions_N_per_m": -0.1, "outer_atoms_move_out_from_slab_middle_A": {"Ag": -1.23}}, "ground_state": {"method": "r²SCAN+rVV10", "program": "dft", "energy_above_hull_meV_per_atom": 32, "magnetic_order": "none"}, "notes_on_the_results": {"notes": ["The crystal has next to no gap, but the slab has one of 0.68 eV, and its Fermi level is taken at the middle of that. So its levels are unreliable, and aren't given as values.", "Relaxing moves Ag atoms by up to 1.2 Å, so the values are of a face that has rearranged, and may no longer end as it was cut.", "The atoms of so soft a crystal can stay where the learned potential left them, with forces under the limit, so the outer atoms' moves are unsure.", "The remaining notes are on the crystal's structure and ground state.", "The crystal lies 32 meV per atom above another structure of this formula, a measured one (COD 1509354) in space group I-42d."]}, "run_times": {"this_property": ["The learned potential PET-OMat, first guess at the structure, which DFT may not use (4 atoms): 7 s on 4 vCPUs (AMD EPYC).", "The learned potential PET-OMat, screening and relaxations of candidate slabs, 3 runs (at most 112 atoms): from 34 s (1 face) to 3.3 min (12 faces) on 16 vCPUs (AMD EPYC), summing to 4.5 min.", "r²SCAN+rVV10 relaxation in a fixed cell, 4 runs (cell with vacuum): from 23 s (16 atoms, 36 k-points, 6 steps) to 1.9 min (32 atoms, 27 k-points, 7 steps) on 16 vCPUs (AMD EPYC), summing to 4.5 min.", "r²SCAN+rVV10 single point, 7 runs: from 10 s (8 atoms, 810 k-points) to 69 s (32 atoms, 65 k-points, cell with vacuum) on 16 vCPUs (AMD EPYC), summing to 3.5 min.", "r²SCAN+rVV10 single point (4 atoms, 1,872 k-points): 40 s on 4 vCPUs (AMD EPYC).", "r²SCAN+rVV10 single point with band energies (16 atoms, 81 k-points, bands at 10 k-points, cell with vacuum): 22 s on 16 vCPUs (AMD EPYC).", "Together these used 3.5 vCPU-hours.", "These runs were for 4 cuts of its faces together."]}}